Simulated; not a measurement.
{"what": "the O 1s XPS line, atom by atom", "series": ["the O 1s line in this stack, by the atom's bonds and depth, with typical atoms of the commonest and the most unlike bondings", "the core lines of monoclinic HfO₂(001) between electrodes, by the electrode", "the O 1s line of O in each bonding at an interface, from that of the monoclinic HfO₂(001) there, by the stack"], "stack": "monoclinic HfO₂(001) between TiN(111) electrodes", "model": "The clean cell has 356 atoms and an area of 159 Å², with sides of 15.3 and 10.4 Å. It repeats the electrode and the oxide with no vacuum, so it's a shorted capacitor with two interfaces, whose outer planes of metal are 18.3 Å apart. The electrode is 7 atomic planes of rock-salt TiN(111), ending in Ti. It's strained by +2.5% and 0.0% in the plane, to fit the oxide, which has r²SCAN's lattice. The oxide has its exact formula, with no further oxygen for the electrode. From interface 1 to 2, its planes of 12 cations have 12, 24, 24, 24, 24, 24 and 12 O atoms before, between and after them. The learned potential PET-MAD annealed its faces from 2200 K, with springs that kept the electrode whole and the layers from mixing. r²SCAN took the lowest of 3 such stacks, tried 28 local disturbances on it (none of the last round lowered it by over 0.06 eV), and relaxed its atoms and period. It is one model, and a real interface has many structures.", "method": "XPS binding energies by ΔSCF in VASP 6.6.1, with plane waves to 420 eV and PAW potentials, in the meta-GGA r²SCAN, the meta-GGA LAK and the GGA PBEsol, each self-consistent. A binding energy is the total energy with one core electron taken from one atom, less the ground state's, with the atoms held. The valence electrons relax about the hole. The hole is spherical and has no spin, and the other core electrons are frozen, so there are no multiplets, spin–orbit splittings, satellites or widths. The structures were relaxed beforehand in our DFT code's r²SCAN. The runs have the one k-point (¼, ¼, 0), 0.2 eV of Gaussian smearing and no spin. The electron goes to the Fermi level, so the cell stays neutral. The hole's periodic images are removed by this study's own model of a Gaussian charge between grounded plates, with the oxide's calculated optical permittivity. The metal's electrons screen the hole, partly on its own atom, whose gain is counted in the bands within about 1 eV of the Fermi level. Holes are made only in the metal and within about 5.5 Å of it, since in so small a cell a further one and its images can pull the oxide's conduction band down to the Fermi level. The PAW files are Hf_sv_GW, N, O and Ti_sv. Where mixing didn't settle, a run went on by direct minimisation, and any error from FEXCP is that first try's.", "known_errors": "Against measurements, this study's HSE06 values (r²SCAN's at metals) were off on average by 0.32 eV (28.4%) in 55 shifts of atoms at interfaces or defects (with the right sign in 50 of the 51 of 0.3 eV or more), 0.33 eV (12.1%) in 16 shifts between layers (with the right sign in 16 of the 16 of 0.3 eV or more) and 0.42 eV (42% of a typical shift of 1 eV) in 38 lines counted from another element's or from a metal's Fermi level. Our marks are 25% with nine right signs in ten for each of the first two groups, and 0.5 eV for the third. By those, the first misses. Without GeO₂'s values, whose miss led us to change Ge's PAW file, the first group was 0.29 eV (26.6%) off, and the first misses. 49 more measured values have no calculated one. A measured peak's assignment to a bonding is itself often inferred, and some were measured on another shell, as Ga's and Ge's 3d. Of the shifts in the first two groups, O's 12 were 0.50 eV (32.1%) off. As a test of the frozen core, HSE06's shifts between gas molecules were set against all-electron ΔSCF in PySCF: O 1s was, on average over 15 shifts, 0.02 eV (1%) off. The oxide's binding energies include this model's interface dipole, and are probably too high: against 18 measurements, such stacks' barriers for electrons in our DFT code's HSE06 were 0.8 eV off on average (25%) with oxidised interfaces and 1.3 eV (42%) with stoichiometric ones, mostly too low. In r²SCAN, in two stacks on Ru, a 4 × 4 mesh of k-points lowered the metal's line by 0.12 to 0.13 eV, which can be most of a metal atom's shift, and six of the oxide's by up to 0.06 eV (6% of a shift of 1 eV). In four stacks, twice the area moved eight of the oxide's lines by −0.07 to +0.12 eV. It raised most those whose hole draws part of an electron into the oxide, as happens where the barrier is low. ", "conventions": "A shift is positive where the binding energy is higher, and counts from a layer's mean line in the clean stack: O 1s from that of the monoclinic HfO₂(001). A mean line is that of the layer's regular inner atoms, with their mean initial state and the mean screening of up to three of them. In the oxide they are those 3 to 5.5 Å from the metal, which screens them more than it would a thick film, and so unevenly that this zero is uncertain by a few tenths of an eV. A shift's initial-state part is that of the core's Kohn–Sham level in the ground state, and its final-state part is the rest, which comes from how the hole is screened. Each binding energy is calculated as a difference from the same line in a gas, and put on an absolute scale by the measured O 1s at 539.9 eV in H₂O (as given in Huang, J. Chem. Theory Comput., 20, 7990, 2024). A shift uses no measured value. Bader charges are our DFT code's, in r²SCAN, without the hole. Atoms keep their numbers in the clean stack. A depth counts from the plane that divides two layers, which an interface's own atoms can lie on either side of.", "mean_lines": [{"line": "O 1s", "layer": "monoclinic HfO₂(001)", "inner_atoms": 47, "of_which_a_hole_counts_in_the_mean": 3, "shift_eV": "the zero", "O 1s binding energy from the Fermi level, eV": {"r²SCAN": 531.49, "LAK": 531.45, "PBEsol": 531.56}, "standard_deviation_of_their_initial_state_shifts_in_PBEsol_eV": 0.31, "part of the line that is screening by the other layers, in the continuum model, eV": -0.37}], "atoms_with_a_hole": [{"atom": "O147", "place": "1.4 Å outside the electrode's outer plane at interface 1", "bonds_angstrom": {"Hf153": 2.109, "Ti124": 2.123, "Ti121": 2.22, "Hf159": 2.356, "Ti140": 2.376}, "bader_charge": -1.48, "O 1s shift, eV": {"r²SCAN": 0.17, "LAK": 0.17, "PBEsol": 0.16}, "parts_of_PBEsol's_shift_eV": {"initial_state": 0.73, "final_state": -0.57}, "O 1s binding energy from the Fermi level, eV": {"r²SCAN": 531.66, "LAK": 531.62, "PBEsol": 531.72}}, {"atom": "O149", "place": "2.1 Å into the monoclinic HfO₂(001) from the electrode's outer plane at interface 1", "bonds_angstrom": {"Hf161": 1.993, "Hf155": 1.996, "Ti136": 2.036}, "bond_angles_degrees": [96, 111, 141], "bader_charge": -1.35, "O 1s shift, eV": {"r²SCAN": -0.5, "LAK": -0.54, "PBEsol": -0.42}, "parts_of_PBEsol's_shift_eV": {"initial_state": -0.15, "final_state": -0.27}, "O 1s binding energy from the Fermi level, eV": {"r²SCAN": 531.0, "LAK": 530.92, "PBEsol": 531.14}, "its_gain_of_electrons_with_the_hole_in_r²SCAN": -0.01}, {"atom": "O165", "place": "3.3 Å into the monoclinic HfO₂(001) from the electrode's outer plane at interface 1", "bonds_angstrom": {"Hf153": 1.989, "Hf160": 2.022, "Hf189": 2.107}, "bond_angles_degrees": [110, 115, 135], "bader_charge": -1.36, "O 1s shift, eV": {"r²SCAN": -0.17, "LAK": -0.16, "PBEsol": -0.19}, "parts_of_PBEsol's_shift_eV": {"initial_state": -0.21, "final_state": 0.02}, "O 1s binding energy from the Fermi level, eV": {"r²SCAN": 531.33, "LAK": 531.29, "PBEsol": 531.37}, "its_gain_of_electrons_with_the_hole_in_r²SCAN": 0.0}, {"atom": "O317", "place": "4.1 Å into the monoclinic HfO₂(001) from the electrode's outer plane at interface 2", "bonds_angstrom": {"Hf341": 2.092, "Hf299": 2.142, "Hf305": 2.146, "Hf336": 2.238}, "bader_charge": -1.38, "O 1s shift, eV": {"r²SCAN": 0.34, "LAK": 0.33, "PBEsol": 0.35}, "parts_of_PBEsol's_shift_eV": {"initial_state": 0.3, "final_state": 0.05}, "O 1s binding energy from the Fermi level, eV": {"r²SCAN": 531.83, "LAK": 531.78, "PBEsol": 531.9}, "its_gain_of_electrons_with_the_hole_in_r²SCAN": 0.0}, {"atom": "O327", "place": "3.1 Å into the monoclinic HfO₂(001) from the electrode's outer plane at interface 2", "bonds_angstrom": {"Hf336": 2.002, "Hf339": 2.02, "Hf303": 2.137}, "bond_angles_degrees": [108, 109, 136], "bader_charge": -1.35, "O 1s shift, eV": {"r²SCAN": -0.53, "LAK": -0.56, "PBEsol": -0.47}, "parts_of_PBEsol's_shift_eV": {"initial_state": -0.39, "final_state": -0.08}, "O 1s binding energy from the Fermi level, eV": {"r²SCAN": 530.96, "LAK": 530.89, "PBEsol": 531.09}, "its_gain_of_electrons_with_the_hole_in_r²SCAN": -0.01}, {"atom": "O345", "place": "2.4 Å into the monoclinic HfO₂(001) from the electrode's outer plane at interface 2", "bonds_angstrom": {"Hf339": 2.031, "Hf335": 2.058, "Ti19": 2.162, "Hf341": 2.57}, "bader_charge": -1.38, "O 1s shift, eV": {"r²SCAN": -0.68, "LAK": -0.74, "PBEsol": -0.57}, "parts_of_PBEsol's_shift_eV": {"initial_state": -0.23, "final_state": -0.34}, "O 1s binding energy from the Fermi level, eV": {"r²SCAN": 530.81, "LAK": 530.71, "PBEsol": 530.99}, "its_gain_of_electrons_with_the_hole_in_r²SCAN": -0.01}, {"atom": "O347", "place": "1.2 Å outside the electrode's outer plane at interface 2", "bonds_angstrom": {"Hf337": 2.055, "Ti10": 2.125, "Ti11": 2.147, "Ti15": 2.185}, "bader_charge": -1.39, "O 1s shift, eV": {"r²SCAN": -0.18, "LAK": -0.13, "PBEsol": -0.2}, "parts_of_PBEsol's_shift_eV": {"initial_state": 0.2, "final_state": -0.4}, "O 1s binding energy from the Fermi level, eV": {"r²SCAN": 531.32, "LAK": 531.32, "PBEsol": 531.36}}], "agreement_of_the_functionals_on_those_shifts": {"margin": 0.1, "all methods": {"on_each_atom's_sign": {"agree": 7, "disagree": 0}, "on_each_pair's_order": {"agree": 18, "disagree": 0, "too_close_to_tell": 3}}, "LAK against r²SCAN": {"on_each_atom's_sign": {"agree": 7, "disagree": 0}, "on_each_pair's_order": {"agree": 19, "disagree": 0, "too_close_to_tell": 2}, "mean_difference": -0.0114, "mean_absolute_difference_as_percent_of_the_mean_size": 7.8, "mean_absolute_difference_in_changes_between_atoms_as_percent_of_their_mean_size": 9.6}, "PBEsol against r²SCAN": {"on_each_atom's_sign": {"agree": 7, "disagree": 0}, "on_each_pair's_order": {"agree": 18, "disagree": 0, "too_close_to_tell": 3}, "mean_difference": 0.03, "mean_absolute_difference_as_percent_of_the_mean_size": 12.1, "mean_absolute_difference_in_changes_between_atoms_as_percent_of_their_mean_size": 13.8}}, "PBEsol's initial-state shifts of all the O atoms, with no hole": [{"layer": "monoclinic HfO₂(001)", "bonded_to": "three Hf", "atoms": 58, "mean_eV": -0.28, "range_eV": [-0.6, 0.01]}, {"layer": "monoclinic HfO₂(001)", "bonded_to": "four Hf", "atoms": 62, "mean_eV": 0.18, "range_eV": [-0.2, 0.65]}, {"layer": "monoclinic HfO₂(001)", "bonded_to": "three Hf and one Ti", "atoms": 1, "mean_eV": -0.23}, {"layer": "monoclinic HfO₂(001)", "bonded_to": "two Hf and one Ti", "atoms": 5, "mean_eV": -0.29, "range_eV": [-0.49, -0.15]}, {"layer": "monoclinic HfO₂(001)", "bonded_to": "three Ti and two Hf", "atoms": 11, "mean_eV": 0.6, "range_eV": [-0.01, 0.87]}, {"layer": "monoclinic HfO₂(001)", "bonded_to": "three Ti and one Hf", "atoms": 7, "mean_eV": 0.4, "range_eV": [-0.09, 0.57]}], "median minutes for one hole on 32 CPUs, with each functional starting from the last one's orbitals": {"PBEsol": 29.5, "r²SCAN": 20.6, "LAK": 25.3}, "run_times": ["single points of the ground state in VASP, in PBEsol, then r²SCAN, then LAK (356 atoms): 4,106 s on 32 vCPUs (AMD EPYC).", "single points with a core hole in VASP, in PBEsol, then r²SCAN, then LAK, 7 runs (356 atoms): 3,620 to 7,734 s each on 32 vCPUs (AMD EPYC, Intel Xeon)."]}